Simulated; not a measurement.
{"formula": "K3Y2UTe6", "space_group": "C2/m", "property": "band gap", "method": {"name": "HSE06, without phonons or spin–orbit coupling", "program": "dft", "known_error": "We have no test on such magnets, and in our tests on four magnetic dioxides of actinides HSE06 missed the measured gap by 0.3 eV on average."}, "notes": ["The least direct gap is taken within one spin.", "Spin–orbit coupling, which is left out, splits the 5f bands of uranium, and may change this gap markedly.", "HSE06's band edges were sought on its k-mesh, at points where the ground state's bands lie at or near their edges, and where its own levels pointed to a narrower gap. So a place that symmetry doesn't fix is usually taken from those bands, and is only rough.", "HSE06 with spin–orbit coupling isn't set up here for magnets.", "Coordinates of k are in the reciprocal axes of the conventional cell.", "The remaining notes are on the crystal's structure and ground state.", "A partly filled 5f shell has several states in r²SCAN, and a calculation can end in one that is up to 0.1 eV per atom above the lowest, with another gap and another ranking of the magnetic orders.", "The ground state's moments on uranium are the spins alone, without the orbital moments that spin–orbit coupling brings. The real moments on uranium, and their order, may be quite different, or they may vanish.", "The ground state's two gaps alone don't show whether spin–orbit coupling has inverted the bands.", "r²SCAN+rVV10 can choose the wrong magnetic order, or give one to a crystal that really has none."], "caution": "The crystal's structure or ground state is in some doubt; see the notes after the results.", "values": {"band_gap_eV": 1.36, "gap_type": "indirect", "valence_top_at": "near k = (0.66, 0, −0.45)", "conduction_bottom_at": "zone-boundary point k = (0, 1, 0)", "least_direct_gap_eV": 1.41, "least_direct_gap_at": "zone-boundary point k = (0, 1, 0)", "band_gap_with_spin_orbit_eV": null}, "structure": {"cell": {"a": 7.812, "b": 13.53, "c": 8.512, "beta": 107.83}, "sites": [["K", "2a", 0, 0, 0], ["K", "4g", 0, 0.3355, 0], ["Y", "4h", 0, 0.167, 0.5], ["U", "2d", 0, 0.5, 0.5], ["Te", "4i", 0.2306, 0, 0.7134], ["Te", "8j", 0.2417, 0.3298, 0.7142]], "relaxed_in": "r²SCAN+rVV10", "starting_structure": "a calculated one from the Alexandria database"}, "ground_state": {"method": "r²SCAN+rVV10", "program": "dft", "energy_above_hull_meV_per_atom": 2, "band_gap_eV": 0.41, "band_gap_with_spin_orbit_eV": 0.24, "magnetic_order": "ferromagnetic", "kind_of_order_is_decided_in_this_method": false}, "notes_on_the_results": {"notes": ["Both edges belong to the majority spin.", "The remaining notes are on the crystal's structure and ground state.", "The magnetic order is undecided, since the lowest states are too close to rank with confidence.", "The gap depends on the order: in r²SCAN+rVV10 and on the same k-points, another state, with opposed spins and no net moment, has a gap that is 0.09 eV wider."]}, "run_times": {"this_property": ["HSE06 single point with band energies (12 atoms, 3×3×3 k-mesh, bands at 8 k-points, spin-polarised): 15 min on 16 vCPUs (Intel Xeon).", "HSE06 single point with band energies (12 atoms, 3×3×3 k-mesh, bands at 8 k-points, spin-polarised): 7.9 min on 32 vCPUs (Intel Xeon).", "PBEsol+U single point, 2 runs (12 atoms, 8 k-points, spin-polarised): 22 to 56 s each on 4 vCPUs (Intel Xeon).", "PBEsol+U search for the lowest filling of the orbitals (12 atoms, 8 k-points, spin-polarised, light settings): 3.6 min on 4 vCPUs (Intel Xeon).", "Together these used 8.5 vCPU-hours."]}}